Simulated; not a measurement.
{"formula": "Y2CoNiC", "space_group": "P4/mmm", "property": "magnetic ordering temperature, exchange couplings and magnons", "method": {"name": "r²SCAN linear response, with a classical Monte Carlo", "program": "The DFT code and UppASD 6.0.2"}, "notes": ["The spins are turned slightly, with all the electrons free to relax, and the energy is mapped on E = −Σ J e·e over pairs of unit vectors, so a positive J favours parallel spins.", "The response is on a k-mesh of 500 points, with 112 empty bands and a smearing of 0.1 eV.", "The model leaves out anisotropy, which can hold a collinear order against a small gain.", "The Curie–Weiss temperature is much rougher than an ordering temperature, and can have the wrong sign where couplings compete.", "A coupling's neighbours are the number of such pairs that an atom of its first site has, on average.", "The remaining notes are on the crystal's structure and ground state.", "r²SCAN puts the magnetic metals Cr, Fe and Co too low in energy beside many of their compounds, so one that has been made can seem unstable, most of all where that element is among its competing phases.", "r²SCAN can give a metal moments that are too large, or that the real one lacks, and can choose the wrong order."], "caution": "Some of these results are doubtful; see the notes after them.", "structure": {"cell": {"a": 4.914, "c": 3.563}, "sites": [["Y", "2e", 0, 0.5, 0.5], ["Co", "1a", 0, 0, 0], ["Ni", "1c", 0.5, 0.5, 0], ["C", "1b", 0, 0, 0.5]], "relaxed_in": "r²SCAN", "starting_structure": "a calculated one from the Alexandria database"}, "values": {"neel_temperature_K": null, "mean_field_temperature_K": null, "curie_weiss_temperature_K": -47, "model_keeps_the_order": false, "magnon_bandwidth_meV": null, "mean_spins_with_what_they_induce_μB": {"Co": 0.74}, "chief_couplings": [{"pair": "Co–Co", "distance_Å": 3.56, "neighbours": 2, "spins": "opposed", "J_meV": -38.5}, {"pair": "Co–Co", "distance_Å": 4.91, "neighbours": 4, "spins": "parallel", "J_meV": 6.4}, {"pair": "Co–Co", "distance_Å": 6.07, "neighbours": 8, "spins": "opposed", "J_meV": 1.7}, {"pair": "Co–Co", "distance_Å": 6.95, "neighbours": 4, "spins": "parallel", "J_meV": 1.4}, {"pair": "Co–Co", "distance_Å": 7.13, "neighbours": 2, "spins": "parallel", "J_meV": 5.9}, {"pair": "Co–Co", "distance_Å": 7.81, "neighbours": 8, "spins": "opposed", "J_meV": 1.9}, {"pair": "Co–Co", "distance_Å": 13.9, "neighbours": 4, "spins": "parallel", "J_meV": -2.0}]}, "ground_state": {"method": "r²SCAN", "program": "dft", "energy_above_hull_meV_per_atom": 85, "magnetic_order": "antiferromagnetic"}, "notes_on_the_results": {"notes": ["In this calculation it is a metal. The moment on Ni (0.26 μB) counts as induced, and not as a spin.", "All of one atom's couplings add up to: Co +94.2 meV. In such a sum each counts as positive where it favours this order. The model fades them out between 7 and 14 Å, and each sum is of the faded ones, though the chief couplings are given whole. In the model, parallel spins lie 53 meV per spin above this order, with the structure held.", "Cooled in UppASD, the model ends in a spiral or canted state, 0.59 meV per spin below this order. That gain is 1.2% of the cooled state's energy. In that state the Co–Co pairs at 4.91 Å that are parallel in this order have a mean cosine of +0.09, and the Co–Co pairs at 7.81 Å that are opposed in this order have a mean cosine of +0.81.", "In a classical Monte Carlo (UppASD) the cooled state orders at 96 K, against 370 K in mean field. Since that state isn't the collinear order that was calculated, neither of its temperatures is given as a value. Couplings from small turns may not hold so far from the calculated order, so they suggest only that turning some spins would lower it. In one direction its order has next to no stiffness, since its layers or chains are hardly coupled or since couplings cancel, and a lone layer or chain of such spins never quite orders. So the Monte Carlo's figure is only an estimate: the temperature at which the order spreads across the finite sample that was simulated, or across one of its layers. Whether and where the real crystal orders would depend on its anisotropy and on quantum fluctuations, which are left out."]}, "run_times": {"this_property": ["r²SCAN single point (10 atoms, 96 k-points, spin-polarised, light settings): 10 s on 4 vCPUs (AMD EPYC).", "r²SCAN single point with exchange couplings (10 atoms, 500 k-points, spin-polarised): 6.7 min on 16 vCPUs (AMD EPYC).", "UppASD, classical Heisenberg Monte Carlo temperature scan with the model's ground state (2 spins and 126 couplings per cell, supercells of some thousands of spins): 32 s on 16 vCPUs (Intel Xeon).", "Together these used 1.9 vCPU-hours."]}}